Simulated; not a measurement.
{"reaction": "SiF3(OCH2CF3) → SiF3 + OCH2CF3", "what": "Loss of OCH2CF3 from trifluoro(2,2,2-trifluoroethoxy)silane as a radical, in the gas", "ligands": {"OCH2CF3": "2,2,2-trifluoroethoxo"}, "about": "Each species is calculated as one uncharged molecule in vacuum, in its lowest form found, whatever its form in a real solid, liquid or vapour. Molecules are chosen to fill series, and some have never been made.", "series": ["Loss of X from SiF3X as a radical, in the gas", "Loss of OCH2CF3 from Si(OCH2CF3)Z3 as a radical, in the gas"], "method": {"program": "The DFT code, in Gaussian basis sets, with all electrons and scalar relativity (X2C).", "structures": "Shapes, conformers and spins were searched with the learned potential OrbMol-v2. The lowest few of each spin were then relaxed in PBE0-D3(BJ), which also gave the harmonic vibrations. That used x2c-TZVPPall on C and H, and the energies' basis on other atoms.", "energies": "Single points on those structures, each with a search for lower electronic states, in x2c-TZVPPall (quadruple zeta from K on) with added diffuse functions, and with no counterpoise correction. Open shells are unrestricted, and so is a singlet where that lowers it. Each species has the spin that is lowest in ωB97M-V, which is the main method. ωB97M(2) is a double hybrid.", "CCSD(T)": "On restricted Hartree–Fock orbitals, in x2c-TZVPPall, plus MP2's change on going to x2c-QZVPPall with added diffuse functions. Hf to Hg instead have cc-pwCVTZ-PP and cc-pwCVQZ-PP, with core potentials. The valence is correlated, with any shells just under it, and the rest is frozen. It isn't extrapolated to a complete basis.", "thermal_terms": "An ideal gas at 1 bar, of rigid rotors with PBE0-D3(BJ)'s unscaled harmonic vibrations. The entropy of modes under about 100 cm⁻¹ is damped by Grimme's formula. Only one conformer counts, so entropies and free energies of floppy molecules are rough. All the methods share these terms, and the spin–orbit shift.", "charges_and_bond_orders": "Intrinsic charges and spin populations come from the DFT code's own form of intrinsic atomic orbitals, and bond orders are Wiberg–Mayer indices in similar orbitals.", "spin_orbit_coupling": "Only degenerate radicals' first-order lowering is counted, from their PBE0 orbitals, or for a free atom from the DFT code's built-in PBE atom."}, "check_against_measurements": "This reaction counts as unchecked, as the check had too few cases like it. On 36 measured main-group bond enthalpies (nearly all to H, halogens or alkyls, and none of them to Ga or In), ωB97M-V is off by a mean of 10 kJ/mol (3.1%), and passes the marks that were set beforehand.", "check_of_the_search": "Of 139 random reactions that were searched again, with 2.5 times the effort and other random starts, 0 of 263 species and 2 of 32 saddles came out over 4 kJ/mol lower. The largest fall in a barrier was 41 kJ/mol (13%). The reaction enthalpies moved by a mean of 0.1 kJ/mol (0.04%). That leaves out 1 whose repeat hadn't ended.", "products_less_reactants": {"enthalpy_at_298_K_kJ_per_mol": {"ωB97M-V": 522.7, "PBE0-D3(BJ)": 491.9, "r²SCAN-D4": 488.9, "ωB97M(2)": 522.0, "CCSD(T)": 531.2}, "agreement": "The 5 values agree on its sign. They span 42 kJ/mol, or 8% of ωB97M-V's.", "its_parts_kJ_per_mol": {"ωB97M-V electronic energy": 538.9, "spin–orbit shift": 0.0, "PBE0-D3(BJ) zero-point energy": -17.9, "heating to 298 K": 1.7}, "PBE0-D3(BJ)_entropy_at_298_K_J_per_mol_K": 185, "ωB97M-V_Gibbs_energy_at_1_bar_kJ_per_mol": {"298 K": 468, "500 K": 428, "700 K": 388}, "D3(BJ)_dispersion's_part_of_PBE0's_value_kJ_per_mol": 8.2}, "the_broken_bond_in_PBE0-D3(BJ)": {"ligand": "OCH2CF3", "distances_Å": {"Si–O": 1.606}, "bond_order": 0.8, "relaxed_force_constant_N_per_m": 532, "ligand's_intrinsic_charge_e": -0.44, "ligand's_Bader_charge_e": -0.81, "electronic_energy_to_part_the_unrelaxed_fragments_kJ_per_mol": 514, "their_relaxation_afterwards_kJ_per_mol": {"the rest": -1, "the ligand": -6}}, "ceilings_on_the_rate": {"method": "A rough ceiling, as no path was searched: the equilibrium constant, times the rate at which the two products would rejoin if every collision of hard spheres 5 Å across did so, and at most kT/h. A barrier to rejoining, a change of spin or the need to line up makes the real rate lower, perhaps by powers of ten. It's the forward rate alone, in the high-pressure limit, so a small molecule at a reactor's pressure can be far slower, and a surface far faster. The rates aren't checked against measurements, and an error of 10 kJ/mol changes one 8-fold at 300 °C. The methods share their entropies, whose error can be tenfold too, and isn't in the spread.", "200 °C": {"log10_of_the_rate_per_s": {"ωB97M-V": -38.1, "PBE0-D3(BJ)": -34.7, "r²SCAN-D4": -34.3, "ωB97M(2)": -38.0, "CCSD(T)": -39.0}, "spread_across_methods_in_powers_of_ten": 4.7, "in_ωB97M-V": {"set_by": "the products' parting", "ΔH_kJ_per_mol": 522, "log10_of_the_prefactor_of_exp(−ΔH/RT)_per_s": 19.6}}, "300 °C": {"log10_of_the_rate_per_s": {"ωB97M-V": -27.9, "PBE0-D3(BJ)": -25.1, "r²SCAN-D4": -24.9, "ωB97M(2)": -27.9, "CCSD(T)": -28.7}, "spread_across_methods_in_powers_of_ten": 3.9, "in_ωB97M-V": {"set_by": "the products' parting", "ΔH_kJ_per_mol": 521, "log10_of_the_prefactor_of_exp(−ΔH/RT)_per_s": 19.6}}, "400 °C": {"log10_of_the_rate_per_s": {"ωB97M-V": -20.8, "PBE0-D3(BJ)": -18.4, "r²SCAN-D4": -18.2, "ωB97M(2)": -20.8, "CCSD(T)": -21.5}, "spread_across_methods_in_powers_of_ten": 3.3, "in_ωB97M-V": {"set_by": "the products' parting", "ΔH_kJ_per_mol": 520, "log10_of_the_prefactor_of_exp(−ΔH/RT)_per_s": 19.5}}}, "species": [{"species": "SiF3(OCH2CF3)", "name": "trifluoro(2,2,2-trifluoroethoxy)silane", "formula": "C2H2F6OSi", "spin": "singlet", "starts_relaxed": {"by the learned potential": 24, "by DFT, until clearly higher": 3}, "in_PBE0-D3(BJ)": {"bonds_to_the_centre": [{"ligand": "F", "count": 3, "distances_Å": {"Si–F": 1.565}, "bond_order": 0.69, "relaxed_force_constant_N_per_m": 613, "ligand's_intrinsic_charge_e": -0.54}, {"ligand": "OCH2CF3", "count": 1, "distances_Å": {"Si–O": 1.606}, "bond_order": 0.8, "relaxed_force_constant_N_per_m": 532, "ligand's_intrinsic_charge_e": -0.44}], "angles_degrees": {"F–Si–F": [108, 109], "F–Si–O": [108, 111, 112]}, "centre's_charge_e": {"intrinsic": 2.08, "Bader": 3.33}, "dipole_moment_D": 2.16, "highest_filled_level_eV": -10.04, "orbital_gap_eV": 9.62, "zero_point_energy_kJ_per_mol": 153.2, "entropy_at_298_K_J_per_mol_K": 421, "strongest_harmonic_infrared_bands_[cm⁻¹,km/mol]": [[1007, 402], [1201, 420], [1224, 285], [1319, 160], [1337, 153]], "atoms_Å": "Si 0.000 0.000 0.000; F 0.620 1.408 -0.287; F -1.370 -0.111 -0.762; F 0.989 -1.077 -0.557; F -0.503 1.720 3.550; C -1.530 1.300 2.814; F -1.649 2.132 1.772; F -2.640 1.400 3.552; C -1.356 -0.131 2.350; O -0.204 -0.273 1.569; H -1.256 -0.763 3.233; H -2.260 -0.416 1.807"}}, {"species": "SiF3", "name": "silicon trifluoride", "formula": "F3Si", "spin": "doublet", "⟨S²⟩_in_ωB97M-V": 0.751, "starts_relaxed": {"by the learned potential": 16, "by DFT, until clearly higher": 3}, "in_PBE0-D3(BJ)": {"bonds_to_the_centre": [{"ligand": "F", "count": 3, "distances_Å": {"Si–F": 1.581}, "bond_order": 0.73, "relaxed_force_constant_N_per_m": 555, "ligand's_intrinsic_charge_e": -0.54}], "angles_degrees": {"F–Si–F": [108]}, "centre's_charge_e": {"intrinsic": 1.63, "Bader": 2.55}, "centre's_intrinsic_spin_population": 0.83, "dipole_moment_D": 1.11, "highest_filled_level_eV": -7.92, "orbital_gap_eV": 4.48, "zero_point_energy_kJ_per_mol": 22.1, "entropy_at_298_K_J_per_mol_K": 283, "strongest_harmonic_infrared_bands_[cm⁻¹,km/mol]": [[282, 20], [399, 58], [826, 75], [954, 371]], "atoms_Å": "Si 0.000 0.000 0.000; F -1.015 0.765 0.940; F -0.079 0.652 -1.438; F 1.459 0.234 0.562"}}, {"species": "OCH2CF3", "name": "2,2,2-trifluoroethoxyl radical", "formula": "C2H2F3O", "smiles": "[O]CC(F)(F)F", "spin": "doublet", "⟨S²⟩_in_ωB97M-V": 0.754}], "run_times": ["search over shapes, conformers and spins, with the learned potential OrbMol-v2, 3 runs (4 to 12 atoms): 24 to 37 s each on 4 vCPUs (AMD EPYC, Intel Xeon).", "PBE0-D3(BJ) relaxations and vibrations, in the DFT code (12 atoms): 128 s on 8 vCPUs (AMD EPYC).", "single points in four functionals, with PBE0's charges and bond orders, in the DFT code (12 atoms): 67 s on 8 vCPUs (AMD EPYC).", "PBE0-D3(BJ) relaxations and vibrations, in the DFT code, 2 runs (4 to 8 atoms): 34 to 200 s each on 4 vCPUs (AMD EPYC).", "single points in four functionals, with PBE0's charges and bond orders, in the DFT code, 2 runs (4 to 8 atoms): 13 to 88 s each on 4 vCPUs (AMD EPYC).", "CCSD(T) in a triple-zeta basis, and MP2 in a quadruple-zeta one, in the DFT code (12 atoms): 284 s on 16 vCPUs (AMD EPYC).", "CCSD(T) in a triple-zeta basis, and MP2 in a quadruple-zeta one, in the DFT code (4 atoms): 16 s on 4 vCPUs (AMD EPYC).", "CCSD(T) in a triple-zeta basis, and MP2 in a quadruple-zeta one, in the DFT code (8 atoms): 290 s on 8 vCPUs (AMD EPYC).", "PBE0-D3(BJ) single points of the two unrelaxed fragments, in the DFT code (8 atoms): 11 s on 4 vCPUs (AMD EPYC)."]}